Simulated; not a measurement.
{"formula": "Pd17Se15", "space_group": "Pm-3m", "property": "lattice thermal conductivity", "of": {"temperature_K": 300}, "method": {"name": "the phonons' Boltzmann equation with three-phonon, four-phonon and isotope scattering but none by electrons, and wave-like tunnelling between branches, on forces from r²SCAN", "program": "The DFT code, phono3py 4.13 and FourPhonon 1.3, with our own scripts for the force constants", "known_error": "In our test on six metals, against the lattice's part in published calculations that have the electrons' scattering, three came within 15% and three were about 2 to 4 times too high, and four carbides and nitrides that we checked for their high values were 4 to 9 times too high."}, "notes": ["The conductivity is a mean over directions, for the perfect lattice as it is at 0 K, whether or not that survives to this temperature.", "The force constants were fitted to the forces in 22 randomly displaced supercells, without the long-range forces of Born charges, which need a gap.", "In r²SCAN the crystal has no gap, or one of under 0.1 eV. Heat that electrons carry, which is most of a good metal's, is left out, and so is their scattering of phonons. In our test, InAs, InSb and black phosphorus, whose calculated gaps are under 0.1 eV, came within 13% of their measured conductivities. Cu, TiC and θ-TaN came within 15% of the lattice's part in published calculations that have that scattering, but W was 4 times as high. Al was about 2 to 3.5 times as high as published even without it. TiN, HfN, TaC and NbC, which were checked for their high values, were 4 to 9 times as high as published lattice parts.", "The strongest bonds set the cubic forces' share, which says little of a loosely held atom.", "The carriers' medians are weighted by the heat that each mode carries, and that of the free path needn't be the product of the other two. These medians follow whichever modes still carry the heat, so more scattering can raise them.", "Branches are counted from the lowest at each wavevector.", "The phonons' mesh has 125 wavevectors, and a listed mode's share of the heat is that of all its equivalent wavevectors together. The modes nearest Γ also stand for the longer waves that the mesh misses, so their shares, and those of the lowest frequencies, depend on the mesh.", "Tunnelling between branches is in the conductivity, and is left out of the shares of the heat and of the medians.", "An element's sites are numbered in the order in which the structure lists them.", "The heat capacity and the diffusivity too are the vibrations' alone.", "The supercells' electrons are smeared by 0.2 eV, which weakens any anomaly that comes from the Fermi surface.", "Wavevectors q are in the reciprocal axes of the conventional cell."], "caution": "Some of these results are doubtful; see the notes after them.", "values": {"conductivity_W_per_m_K": 1.5, "isotopically_pure_conductivity_W_per_m_K": 1.5, "conductivity_in_100_nm_grains_W_per_m_K": 1.1, "frequency_below_which_heat_is_carried_in_100_nm_grains_cm-1": {"50%": 35, "90%": 114}, "percent_of_heat_by_the_lowest_three_branches_in_100_nm_grains": 59, "lattice_thermal_diffusivity_mm2_per_s": 0.74, "isochoric_heat_capacity_MJ_per_m3_K": 2.06, "heat_carriers": {"median_free_path_nm": 54, "median_speed_km_per_s": 1.9, "median_lifetime_ps": 23, "percent_of_heat_capacity_that_carries_half_the_heat": 0.25}, "frequency_below_which_heat_is_carried_cm-1": {"50%": 26, "90%": 88}, "percent_of_heat_by_frequency_cm-1": {"0 to 20": 30, "20 to 40": 45, "40 to 60": 9, "60 to 80": 4, "80 to 100": 4, "100 to 120": 3, "120 to 140": 2, "over 140": 3}, "percent_of_heat_by_branch": {"1": 23, "2": 25, "3": 26, "4": 1, "5": 3, "6": 1, "7 to 192": 21}, "modes_that_carry_the_most_heat": [{"branch": 3, "at": "q = (1/5, 0, 0)", "equivalent_wavevectors": 6, "frequency_cm-1": 26, "speed_km_per_s": 4.0, "lifetime_ps": 40, "percent_of_heat": 16.2}, {"branch": 1, "at": "q = (1/5, 0, 0)", "equivalent_wavevectors": 6, "frequency_cm-1": 13, "speed_km_per_s": 2.1, "lifetime_ps": 75, "percent_of_heat": 8.2}, {"branch": 2, "at": "q = (1/5, 0, 0)", "equivalent_wavevectors": 6, "frequency_cm-1": 13, "speed_km_per_s": 2.1, "lifetime_ps": 75, "percent_of_heat": 8.2}, {"branch": 3, "at": "q = (1/5, 1/5, 0)", "equivalent_wavevectors": 12, "frequency_cm-1": 37, "speed_km_per_s": 3.5, "lifetime_ps": 16, "percent_of_heat": 8.0}, {"branch": 2, "at": "q = (1/5, 1/5, 0)", "equivalent_wavevectors": 12, "frequency_cm-1": 19, "speed_km_per_s": 2.1, "lifetime_ps": 40, "percent_of_heat": 7.4}, {"branch": 1, "at": "q = (1/5, 1/5, 0)", "equivalent_wavevectors": 12, "frequency_cm-1": 17, "speed_km_per_s": 1.8, "lifetime_ps": 42, "percent_of_heat": 6.0}, {"branch": 1, "at": "q = (2/5, 1/5, 0)", "equivalent_wavevectors": 24, "frequency_cm-1": 26, "speed_km_per_s": 1.5, "lifetime_ps": 17, "percent_of_heat": 2.7}, {"branch": 2, "at": "q = (1/5, 1/5, 1/5)", "equivalent_wavevectors": 8, "frequency_cm-1": 21, "speed_km_per_s": 1.7, "lifetime_ps": 32, "percent_of_heat": 2.5}], "heat_capacity_weighted_anharmonic_linewidth_percent_of_frequency": 2.0, "cubic_forces_at_classical_thermal_displacements_percent_of_harmonic": 20, "four_phonon_percent_of_heat_carrying_phonons_scattering": 11, "tunnelling_percent_of_conductivity": 22}, "structure": {"cell": {"a": 10.695}, "sites": [["Pd", "1a", 0, 0, 0], ["Pd", "3c", 0, 0.5, 0.5], ["Pd", "6f", 0.2598, 0.5, 0.5], ["Pd", "24m", 0.1486, 0.1486, 0.3499], ["Se", "6e", 0.2414, 0, 0], ["Se", "12i", 0, 0.3306, 0.3306], ["Se", "12j", 0.5, 0.2699, 0.2699]], "relaxed_in": "r²SCAN", "starting_structure": "a measured one from the Crystallography Open Database"}, "ground_state": {"method": "r²SCAN", "program": "dft", "energy_above_hull_meV_per_atom": 0, "magnetic_order": "none"}, "notes_on_the_results": {"notes": ["Its phonons live so long that scattering by electrons, which is left out, may well dominate. So the conductivity may be several times too high, and fall too fast with temperature.", "The conductivity would be 11% higher without four-phonon scattering, and unchanged in the relaxation-time approximation.", "Our own correction for the longest sound waves, which phono3py's mesh samples poorly, gives 17% of the conductivity.", "The grains' walls are taken to scatter every phonon. The conductivity in grains includes 0.33 W/(m K) of tunnelling, which was calculated again with the walls' scattering added to the modes' widths.", "Tunnelling isn't calculated again for the mean values without four-phonon scattering and with one isotope of each element, but is held at 0.33 W/(m K).", "By the fitted force constants, the lowest optical mode at Γ is 48 cm⁻¹, with 79% of its kinetic energy on Pd (76% on Pd4) and 21% on Se (14% on Se1); and the lowest mode of the waves that double the cell, at X, is 29 cm⁻¹, moving the atoms mostly across the wavevector, with 63% of its kinetic energy on Pd (51% on Pd4) and 37% on Se (14% on Se3 and 12% on Se1). Under 40 cm⁻¹ the fit can be off by tens of cm⁻¹, and can hide a weak instability. A mode can be low because its atoms are heavy, so these shares needn't show which atom is held most loosely.", "A separate calculation of its harmonic spectrum, by frozen waves, found no imaginary mode at its own wavevectors."]}, "run_times": {"this_property": ["Drawing of randomly displaced supercells: 5 s on 4 vCPUs (Intel Xeon).", "r²SCAN single point, 24 runs: from 3.3 min (192 atoms, 6 k-points) to 9.9 min (320 atoms, 3 k-points) on 16 vCPUs (AMD EPYC), summing to 2.6 h.", "r²SCAN single point, 2 runs (320 atoms, 12 k-points): 9.4 to 9.8 min each on 32 vCPUs (Intel Xeon).", "phono3py and FourPhonon, phonon Boltzmann transport with three-phonon scattering and randomly sampled four-phonon processes, after a fit of force constants to given forces (64 atoms, 125 three-phonon q-points): 6.6 min on 16 vCPUs (AMD EPYC).", "Together these used 53 vCPU-hours."]}}